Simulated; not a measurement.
{"material": "amorphous SiO₂/largely crystalline HfO₂ with an oxide layer of 50% Ce and 50% Nb", "family": "dipole layers between amorphous silica and largely crystalline hafnia", "design": {"dopant": "Nb", "codopant": "Ce", "share": 50}, "added_cations_1e14_per_cm2": {"Ce": 3.63, "Nb": 3.63}, "method": "Learned potentials made this structure. NEP89 quenched the two films, and PET-MAD relaxed them, and then, with every mass set to 25 u, melted the middle of the stack at 5000 K, held it at 3200 K for 4.5 ps, cooled it to 1400 K in 9 ps and then to 100 K, and relaxed it. r²SCAN at 500 eV (PAW, Γ point, dipole correction) then relaxed it for up to 12 steps, towards 0.12 eV/Å. Atoms tagged 0 stayed where the potentials put them, and those tagged 2 moved as one body. The undoped stacks' and crystalline oxides' values were calculated beforehand in the DFT code, with the same PAW files. A threshold shift is the vacuum step of a blank, which is the same stack with a layer of HfO₂, less this stack's.", "check_against_measurements": "This method missed its check: for six elements, differences between mean shifts were 0.32 V off, where 0.25 was allowed and predicting no change gives 0.44. That supports a large change's direction, and not its size. The other quantities are unchecked. No measured shift was compared for Ce. No measured shift was compared for Nb.", "limits": "There is no silicon channel, gate metal or fixed charge, and the layer was put at the interface by hand. The potentials have no explicit long-range electrostatics. PET-MAD's energies favour large dipoles more than r²SCAN's do, so it probably exaggerates differences between layers. The slab's free faces can set its gap. The melt's height is fixed by an assumed volume for each oxide, which the added thickness mostly repeats.", "note": "This is one small glass. Its step scatters from glass to glass by 0.6 to 1.2 V, depending on the layer, so only the mean of many is a prediction. A state's shares are as the DFT code divides it among the atoms, and another division would give other shares.", "zero_of_the_shifts": "The blank only adds HfO₂ to HfO₂, which should shift nothing, yet its vacuum step lies 0.26 ± 0.05 V from that of the stack with no layer, for an unknown cause. So the zero of these shifts is unsure by about that much, and those from the blank were mostly more negative than the measured ones.", "threshold_shift_of_all_cells_V": {"mean": -0.477, "standard_error": 0.052, "cells": 123, "mean_from_the_stack_with_no_layer": -0.204}, "r2SCAN": {"vacuum_step_hafnia_less_silica_eV": -1.239, "slab_gap_eV": 1.257, "highest_filled_state_shares": {"Si": 0.0, "O": 0.95, "Hf": 0.05, "Ce": 0.0, "Nb": 0.0}, "lowest_empty_state_shares": {"Si": 0.0, "O": 0.05, "Hf": 0.0, "Ce": 0.94, "Nb": 0.0}, "threshold_shift_V": -1.065, "largest_force_left_eV_per_angstrom": 0.216, "dopants": {"Ce": {"effective_coordination_number": 4.93, "oxygen_bond_angstrom": 2.212, "share_of_its_oxygens_on_Si": 0.45, "share_of_its_oxygens_on_Hf": 0.3}, "Nb": {"effective_coordination_number": 4.41, "oxygen_bond_angstrom": 1.904, "share_of_its_oxygens_on_Si": 0.55, "share_of_its_oxygens_on_Hf": 0.25}}, "Si_O_Si_bridges": 39, "oxygens_on_one_Si": 18, "O_O_bonds": 0}, "structure_from_the_learned_potentials": {"cell_angstrom": [10.5, 10.5, 30.0], "elements": "Si O Si Si Si O O Si O O Si O O O O O Si O Si O O O O Si O Si Si O O O O Si O O O Si Si Si O O O Si Si Si Si O Si O O O O O O Si O O Si O O O O O O O O O Si O O Si O O Hf Hf O O O O Hf O Hf O O O O O O O Hf O O O O Hf Hf O O O Hf Hf O O Hf Hf O O O Hf O O O O O O O Hf Hf O Hf O O O O O O O O Hf O Hf O Hf Hf O O Hf O Hf O Hf O Hf Hf O O O O O Ce O Ce O Ce Nb O O O Nb Nb O Ce O Nb O O O O O O O", "tags": "00010100000110000111010101100011010000111011011010101100001101001110101121222121112211121121222212212221221122112221221111221112121121122122111111111111111111111111111111", "positions_angstrom": [[4.517, 4.554, 6.32], [3.075, 4.313, 7.014], [4.161, 9.939, 6.338], [7.99, 3.9, 13.364], [8.043, 7.101, 6.403], [3.902, 0.376, 10.428], [4.951, 3.144, 5.664], [3.866, 0.668, 8.818], [1.1, 3.578, 8.68], [8.564, 9.489, 8.769], [5.426, 1.963, 6.681], [9.516, 9.461, 11.118], [1.383, 4.717, 15.05], [9.339, 2.092, 8.409], [1.422, 2.11, 6.573], [8.844, 5.83, 5.807], [1.598, 0.598, 7.154], [2.437, 7.118, 12.386], [3.314, 9.588, 11.257], [7.854, 1.033, 10.457], [9.036, 8.365, 6.465], [7.021, 5.347, 20.528], [6.899, 2.22, 7.246], [0.286, 5.044, 16.161], [2.257, 0.732, 8.632], [2.11, 7.07, 10.759], [8.228, 9.969, 10.259], [7.51, 6.721, 7.901], [4.508, 1.939, 8.035], [8.569, 0.456, 6.512], [3.461, 6.505, 16.77], [9.991, 7.983, 11.578], [5.689, 4.797, 7.427], [0.346, 10.038, 14.569], [2.621, 10.382, 6.118], [6.006, 6.187, 8.2], [9.541, 4.578, 6.522], [8.461, 1.982, 7.027], [7.166, 5.315, 13.566], [5.724, 5.882, 9.745], [7.663, 8.811, 17.152], [9.264, 9.726, 7.302], [1.77, 8.324, 13.3], [6.087, 9.516, 12.128], [1.624, 3.633, 7.128], [8.655, 7.108, 11.936], [6.705, 1.812, 11.356], [5.227, 0.574, 5.866], [6.928, 9.15, 10.791], [0.638, 4.596, 6.263], [2.753, 5.816, 10.042], [5.017, 7.252, 7.479], [4.436, 4.399, 15.735], [4.829, 5.576, 16.782], [9.304, 4.631, 8.156], [4.519, 5.859, 5.329], [5.155, 7.275, 5.852], [0.322, 10.137, 7.346], [8.703, 7.657, 14.985], [4.424, 4.501, 12.368], [6.736, 7.377, 5.468], [4.598, 8.971, 11.998], [4.384, 8.617, 5.431], [4.37, 9.854, 7.977], [6.183, 0.616, 12.378], [9.899, 3.557, 10.61], [0.098, 3.482, 12.076], [8.979, 3.137, 6.006], [2.17, 8.106, 14.831], [10.008, 3.449, 9.041], [2.243, 9.751, 12.523], [9.225, 5.065, 15.65], [3.706, 2.895, 23.15], [1.958, 6.448, 20.493], [8.95, 1.484, 22.665], [3.708, 1.522, 24.625], [1.959, 4.012, 22.848], [0.413, 9.068, 17.209], [0.208, 2.898, 23.146], [7.263, 2.611, 21.004], [5.502, 1.219, 20.534], [1.619, 3.95, 12.209], [5.455, 1.484, 22.664], [3.704, 6.782, 24.596], [1.989, 2.549, 19.065], [0.227, 7.847, 20.954], [7.391, 4.023, 17.253], [1.961, 9.269, 22.836], [5.405, 6.584, 20.511], [5.499, 7.846, 18.986], [7.207, 4.343, 24.669], [0.203, 5.342, 20.769], [3.703, 4.34, 24.671], [0.21, 8.152, 23.117], [5.455, 5.49, 24.234], [8.955, 4.01, 22.854], [3.32, 9.143, 17.212], [3.713, 9.578, 24.655], [8.96, 0.228, 24.242], [0.261, 9.144, 19.329], [5.455, 4.01, 22.858], [0.209, 4.343, 24.663], [7.21, 8.149, 23.121], [3.626, 3.818, 19.377], [0.206, 6.782, 24.588], [5.452, 6.737, 22.642], [3.692, 2.638, 21.038], [8.943, 6.449, 20.551], [5.464, 9.267, 22.839], [1.959, 6.742, 22.638], [9.072, 10.305, 18.862], [5.44, 2.698, 19.134], [7.204, 1.524, 24.626], [0.211, 9.58, 24.655], [0.209, 1.524, 24.616], [8.99, 1.209, 20.518], [3.711, 8.15, 23.118], [7.204, 6.783, 24.597], [7.223, 3.773, 19.273], [1.966, 5.016, 19.003], [10.244, 1.826, 15.546], [0.192, 2.624, 20.974], [8.951, 6.739, 22.639], [7.213, 9.579, 24.66], [3.773, 5.337, 20.732], [8.946, 2.589, 18.995], [6.187, 6.379, 16.349], [1.958, 5.49, 24.227], [8.946, 7.731, 19.03], [7.204, 2.896, 23.152], [0.176, 0.094, 20.828], [7.191, 9.157, 19.185], [8.956, 5.49, 24.229], [0.034, 3.769, 17.204], [7.199, 7.88, 20.958], [5.462, 0.228, 24.243], [1.963, 1.486, 22.663], [0.25, 3.875, 19.301], [8.959, 9.267, 22.837], [1.962, 0.228, 24.24], [3.775, 0.138, 20.773], [1.969, 1.197, 20.57], [3.779, 9.221, 19.236], [8.955, 5.136, 18.964], [0.471, 7.192, 10.565], [5.557, 2.516, 10.487], [5.011, 5.114, 18.375], [7.994, 1.285, 16.726], [9.258, 10.046, 16.316], [5.496, 10.357, 18.946], [4.328, 4.353, 10.38], [9.525, 4.297, 13.006], [3.099, 4.092, 14.012], [8.675, 2.955, 16.401], [6.654, 8.605, 13.363], [2.682, 8.519, 10.221], [7.876, 2.995, 14.687], [7.754, 7.102, 13.568], [0.811, 1.243, 14.148], [1.962, 10.256, 19.148], [8.187, 6.55, 17.046], [0.196, 8.106, 13.012], [2.141, 7.844, 16.747], [0.506, 6.469, 16.872], [10.496, 1.9, 12.564], [3.69, 7.899, 20.93], [2.512, 1.935, 14.319], [7.272, 0.101, 20.691], [1.968, 7.737, 18.924], [7.391, 3.013, 12.177]]}, "structure_after_r2SCAN": {"cell_angstrom": [10.5, 10.5, 30.0], "elements": "Si O Si Si Si O O Si O O Si O O O O O Si O Si O O O O Si O Si Si O O O O Si O O O Si Si Si O O O Si Si Si Si O Si O O O O O O Si O O Si O O O O O O O O O Si O O Si O O Hf Hf O O O O Hf O Hf O O O O O O O Hf O O O O Hf Hf O O O Hf Hf O O Hf Hf O O O Hf O O O O O O O Hf Hf O Hf O O O O O O O O Hf O Hf O Hf Hf O O Hf O Hf O Hf O Hf Hf O O O O O Ce O Ce O Ce Nb O O O Nb Nb O Ce O Nb O O O O O O O", "tags": "00010100000110000111010101100011010000111011011010101100001101001110101121222121112211121121222212212221221122112221221111221112121121122122111111111111111111111111111111", "positions_angstrom": [[4.517, 4.554, 6.32], [3.075, 4.313, 7.014], [4.161, 9.939, 6.338], [8.133, 3.938, 13.474], [8.043, 7.101, 6.403], [3.941, 0.38, 10.418], [4.951, 3.144, 5.664], [3.866, 0.668, 8.818], [1.1, 3.578, 8.68], [8.564, 9.489, 8.769], [5.426, 1.963, 6.681], [9.787, 9.261, 11.091], [1.815, 5.141, 15.141], [9.339, 2.092, 8.409], [1.422, 2.11, 6.573], [8.844, 5.83, 5.807], [1.598, 0.598, 7.154], [2.697, 7.123, 12.643], [3.471, 9.551, 11.263], [8.16, 0.907, 10.676], [9.036, 8.365, 6.465], [7.651, 5.708, 20.6], [6.899, 2.22, 7.246], [0.799, 5.404, 16.329], [2.257, 0.732, 8.632], [2.252, 6.968, 11.022], [8.463, 9.842, 10.346], [7.51, 6.721, 7.901], [4.508, 1.939, 8.035], [8.569, 0.456, 6.512], [4.029, 6.869, 16.632], [10.172, 7.923, 11.934], [5.689, 4.797, 7.427], [0.594, 10.367, 14.837], [2.621, 10.382, 6.118], [6.006, 6.187, 8.2], [9.541, 4.578, 6.522], [8.461, 1.982, 7.027], [7.314, 5.332, 13.603], [5.788, 5.869, 9.74], [8.193, 9.064, 17.445], [9.264, 9.726, 7.302], [2.103, 8.446, 13.463], [6.255, 9.399, 12.19], [1.624, 3.633, 7.128], [8.841, 7.234, 12.564], [6.949, 1.705, 11.474], [5.227, 0.574, 5.866], [7.22, 9.005, 10.96], [0.638, 4.596, 6.263], [2.952, 5.757, 10.278], [5.017, 7.252, 7.479], [4.848, 4.811, 15.269], [5.28, 5.798, 16.465], [9.304, 4.631, 8.156], [4.519, 5.859, 5.329], [5.155, 7.275, 5.852], [0.322, 10.137, 7.346], [8.928, 7.903, 15.288], [4.702, 4.34, 12.236], [6.736, 7.377, 5.468], [4.811, 8.85, 11.797], [4.384, 8.617, 5.431], [4.37, 9.854, 7.977], [6.286, 0.505, 12.402], [9.925, 3.571, 10.615], [0.193, 3.534, 12.056], [8.979, 3.137, 6.006], [2.533, 8.465, 15.002], [10.008, 3.449, 9.041], [2.589, 9.821, 12.638], [9.718, 5.423, 15.822], [4.407, 3.227, 23.395], [2.66, 6.757, 20.692], [9.65, 1.816, 22.91], [4.409, 1.854, 24.869], [2.66, 4.344, 23.093], [1.033, 9.415, 17.433], [0.908, 3.23, 23.39], [7.975, 2.948, 21.284], [6.151, 1.576, 20.779], [1.687, 4.084, 12.22], [6.155, 1.816, 22.909], [4.405, 7.114, 24.84], [2.679, 2.862, 19.234], [0.903, 8.163, 21.162], [8.054, 4.427, 17.526], [2.662, 9.601, 23.081], [6.109, 6.987, 20.826], [6.19, 8.113, 19.204], [7.907, 4.675, 24.913], [0.917, 5.657, 21.005], [4.404, 4.672, 24.915], [0.91, 8.484, 23.361], [6.155, 5.822, 24.479], [9.656, 4.342, 23.098], [3.936, 9.425, 17.411], [4.413, 9.91, 24.899], [9.66, 0.56, 24.487], [0.949, 9.477, 19.551], [6.155, 4.342, 23.103], [0.909, 4.675, 24.908], [7.91, 8.481, 23.365], [4.312, 4.143, 19.418], [0.906, 7.114, 24.833], [6.153, 7.069, 22.887], [4.378, 2.98, 21.228], [9.671, 6.774, 20.779], [6.164, 9.599, 23.084], [2.66, 7.074, 22.883], [9.704, 10.576, 19.146], [6.189, 3.066, 19.384], [7.904, 1.856, 24.87], [0.912, 9.912, 24.899], [0.909, 1.856, 24.86], [9.685, 1.504, 20.796], [4.411, 8.482, 23.363], [7.904, 7.115, 24.842], [8.005, 4.033, 19.543], [2.615, 5.346, 19.199], [10.715, 2.466, 15.381], [0.918, 2.954, 21.212], [9.651, 7.071, 22.884], [7.914, 9.911, 24.904], [4.556, 5.69, 20.727], [9.677, 2.866, 19.286], [6.725, 6.575, 16.052], [2.659, 5.822, 24.472], [9.581, 8.004, 19.225], [7.905, 3.228, 23.396], [0.878, 0.41, 21.06], [7.853, 9.488, 19.492], [9.657, 5.822, 24.474], [0.592, 4.116, 17.365], [7.909, 8.225, 21.22], [6.162, 0.56, 24.488], [2.663, 1.818, 22.908], [0.939, 4.187, 19.508], [9.66, 9.599, 23.082], [2.663, 0.56, 24.485], [4.448, 0.457, 20.998], [2.671, 1.557, 20.797], [4.437, 9.546, 19.442], [9.678, 5.419, 19.243], [0.6, 6.931, 11.032], [5.933, 2.447, 10.473], [5.338, 5.108, 17.936], [8.718, 1.62, 17.034], [9.763, 10.251, 16.569], [6.161, 10.667, 19.2], [4.552, 4.215, 10.28], [9.652, 4.297, 13.041], [3.286, 4.369, 13.837], [9.226, 3.301, 16.504], [6.65, 8.57, 13.548], [2.659, 8.452, 10.39], [8.164, 3.287, 14.967], [7.744, 7.14, 14.102], [1.13, 1.494, 14.122], [2.643, 10.585, 19.378], [8.7, 6.812, 17.297], [0.511, 8.347, 13.248], [2.715, 8.177, 16.903], [1.032, 6.812, 17.077], [10.738, 1.938, 12.51], [4.357, 8.239, 21.161], [2.823, 2.153, 14.21], [7.926, 0.449, 20.963], [2.618, 8.037, 19.118], [7.544, 2.822, 12.481]]}, "run_times": ["melt and quench of 2 cells with the learned potential PET-MAD, 64 runs (170 atoms): 2,594 to 6,460 s each on 4 vCPUs (AMD EPYC, Intel Xeon).", "r²SCAN relaxation, 128 runs (170 atoms): 470 to 13,228 s each on 16 vCPUs (AMD EPYC, Intel Xeon).", "HSE06 single point, 4 runs (170 atoms): 803 to 1,091 s each on 16 vCPUs (AMD EPYC)."]}